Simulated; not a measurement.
{"material": "amorphous Al₅₀Si₃₄B₁₆ oxide", "nominal_atomic_percent": {"Al": 18.73, "B": 5.99, "O": 62.55, "Si": 12.73}, "how_its_cells_were_made": "The learned potential PET-MAD-S 1.6 cooled 6 melts of about 100 atoms (starting temperature 3700 to 4400 K) at 100 to 120 K/ps, with its pressure corrected to DFT's, to 45% of their starting temperature, and then to 300 K in a few ps. VASP, in r²SCAN+rVV10 without spin, then relaxed each glass's atoms and volume at 0 K. Springs kept the hot anions from pairing. So fast a quench leaves more disorder than a real glass has, and the composition may really crystallise or unmix.", "cell": "Number 3 of 6. One cell's values scatter about the glass's.", "atoms_in_the_cell": {"Al": 18, "B": 6, "O": 60, "Si": 12}, "structure": {"method": "A learned potential's quench, last relaxed in r²SCAN+rVV10 by our DFT code.", "cubic_cell_side_angstrom": 10.538, "positions_angstrom": {"Al": [[1.73, 9.12, 5.4], [2.09, 9.15, 2.42], [7.98, 0.3, 0.61], [5.33, 8.96, 1.32], [2.32, 3.83, 5.04], [7.89, 4.38, 4.45], [6.01, 10.12, 8.85], [0.1, 0.13, 0.83], [8.89, 1.16, 3.01], [7.04, 2.41, 9.03], [9.31, 10.03, 5.48], [7.0, 3.3, 1.77], [7.16, 7.57, 4.79], [1.28, 1.37, 6.21], [5.35, 5.79, 0.9], [9.74, 0.9, 8.31], [1.01, 7.74, 10.23], [3.76, 3.93, 2.37]], "B": [[2.48, 6.39, 1.58], [8.03, 9.17, 7.23], [7.62, 4.74, 9.99], [2.82, 8.18, 7.88], [9.0, 2.64, 6.69], [5.82, 4.44, 7.38]], "O": [[10.29, 2.23, 2.83], [8.12, 8.62, 5.95], [5.36, 4.02, 1.58], [2.6, 2.95, 9.26], [10.38, 5.77, 3.08], [5.98, 7.3, 1.75], [0.93, 9.08, 0.83], [7.15, 9.25, 0.94], [0.59, 4.52, 8.62], [5.93, 3.33, 8.13], [8.55, 4.98, 9.0], [2.8, 0.43, 6.28], [0.92, 1.59, 0.31], [8.48, 0.64, 4.57], [8.44, 2.2, 7.96], [1.03, 1.0, 8.3], [3.42, 8.94, 1.21], [10.04, 4.94, 0.53], [1.88, 6.44, 0.41], [7.08, 8.99, 8.13], [2.39, 2.9, 2.22], [9.4, 0.3, 9.97], [3.56, 5.63, 1.9], [7.77, 6.0, 4.79], [4.86, 1.97, 5.64], [1.77, 5.41, 4.69], [3.01, 9.08, 4.08], [10.17, 1.96, 6.6], [5.75, 5.69, 7.93], [2.39, 8.55, 9.24], [2.1, 3.34, 6.73], [6.81, 0.84, 9.81], [10.35, 6.97, 9.3], [3.06, 0.48, 9.97], [6.9, 5.65, 0.07], [8.5, 3.49, 5.82], [0.63, 7.93, 4.6], [1.96, 7.21, 2.63], [6.53, 3.3, 3.86], [4.98, 9.3, 10.05], [9.29, 10.42, 1.87], [0.51, 10.37, 5.48], [5.19, 9.77, 2.84], [7.48, 3.4, 10.45], [4.99, 0.5, 7.84], [3.12, 5.31, 8.13], [5.67, 4.42, 6.02], [3.94, 3.84, 4.17], [5.41, 7.69, 4.57], [4.07, 7.69, 7.81], [5.08, 9.98, 5.5], [1.51, 0.3, 2.57], [1.96, 8.35, 6.92], [9.07, 10.1, 7.31], [1.66, 2.24, 4.57], [4.45, 6.45, 10.12], [7.57, 1.65, 1.85], [8.25, 4.44, 2.51], [8.73, 6.96, 1.43], [7.83, 8.4, 3.4]], "Si": [[4.39, 6.26, 8.55], [9.34, 5.52, 1.87], [7.56, 7.95, 1.92], [4.4, 0.6, 6.36], [1.88, 1.54, 9.59], [2.09, 4.08, 8.2], [4.72, 9.08, 4.21], [10.05, 5.39, 9.48], [1.32, 1.9, 2.95], [1.0, 6.56, 3.88], [5.31, 3.3, 4.93], [3.37, 9.49, 10.21]]}}, "density": {"method": "The volume that VASP's r²SCAN+rVV10 gave after the learned potential's quench.", "known_error": "It was 4% from the measured density (root mean square) in 45 oxide glasses and dense films.", "g_per_cm3": 2.62}, "thermal_conductivity": {"method": "Calculated by the harmonic theory of Allen and Feldman, in r²SCAN+rVV10 without spin, by our plane-wave PAW DFT code. That relaxed the cell's atoms again at its volume, to 0.003 eV/Å, and found its force constants by perturbation theory, at 500 eV and Γ. They were interpolated to 4×4×4 wavevectors, with the long-ranged forces of the Born charges. A mode's diffusivity sums its couplings to the others by the heat flux, and we gave that sum's delta function a Gaussian's standard deviation of 1.6 meV, which is four spacings of the lower half of the modes. The modes have Bose–Einstein statistics, and the structure is frozen at every temperature. Anharmonicity, the long free paths of sound waves, any electrons' heat and a film's interfaces are left out.", "known_error": "It usually reads low, and it failed its check on films. For about 55 bulk oxide glasses at room temperature, it gave a median 0.8 of the measured value, and 0.65 to 1.1 for eight in ten. About a quarter of those were measured as diffusivities, which we multiplied by our own heat capacities. For 19 oxide and nitride films the median was 0.8 too, but that range was 0.5 to 1.6, and it predicted the changes between one laboratory's films no better than assuming none. In–Zn and In–Ga–Zn oxides read 0.45 to 0.75, and no oxide of Hf or Zr could be checked. Other temperatures are nearly unchecked, and the cold values can be much lower still, as Si₃N₄'s was at 100 K.", "at_300_k_w_per_m_k": 0.988, "along_x_y_and_z_at_300_k_w_per_m_k": [1.01, 0.935, 1.02], "by_temperature_w_per_m_k": {"100 K": 0.436, "150 K": 0.645, "200 K": 0.797, "250 K": 0.907, "300 K": 0.988, "400 K": 1.1, "500 K": 1.16, "600 K": 1.2}}, "dielectric_response": {"method": "Perturbation theory in r²SCAN+rVV10 by our DFT code, on a shifted 2×2×2 mesh, with the ions' part from the harmonic modes at Γ. One soft mode can dominate that part in a cell.", "known_error": "These weren't themselves checked against measurements. In 356 oxide cells both constants were a median 2% above those of a method in VASP, whose static constant erred by about 25% against measured oxides. That one was 1.6 to 1.8 times too high for five of nine films with much La or Zr, and only 0.4 to 0.6 of the four highest measured constants, those of Nb₂O₅, SrTa₂O₆, LaLuO₃ and a bismuth borate.", "electronic_dielectric_constant": 2.47, "static_dielectric_constant": 6.47, "mean_born_charges_e": {"Al": 2.76, "B": 2.16, "O": -1.69, "Si": 3.21}}, "run_times": ["r²SCAN+rVV10 relaxation, perturbation theory with a field and Allen–Feldman sums in our DFT code (96 atoms): 354 s on 16 vCPUs (AMD EPYC)."]}